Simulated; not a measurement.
{"formula": "LiV4O10", "space_group": "P1", "property": "electric field gradients and quadrupole couplings", "method": {"name": "r²SCAN+U (U = 1 eV on V)", "program": "dft", "known_error": "In our tests on 74 crystals, none a known magnet or with a U, 83 quadrupole couplings lay typically 10% from the measured ones, but small ones can be far off, and in four salts with nearly degenerate d orbitals Fe's Mössbauer splittings were mostly 1.6 to 3 times too large."}, "notes": ["The gradients are for atoms at rest. Vzz is the tensor's principal value of largest size. A coupling is the size of eQVzz/h, for the isotope's tabulated quadrupole moment Q (Stone, IAEA, INDC(NDS)-0833, 2021). A site's number counts its element's sites in the structure's order.", "The gradients are those of the magnetic state, whose order, uneven filling of the orbitals or slight distortion can give a site a gradient or an asymmetry that the structure's symmetry forbids. Where it makes a site's atoms differ, the largest is given. An NQR line leaves out the hyperfine field of that order, which would split it.", "The remaining notes are on the crystal's structure and ground state.", "r²SCAN+U can choose the wrong magnetic order, or give one to a crystal that really has none.", "A U can give moments to a compound with one d electron that really has none, as it does the metal SrVO₃, and VO₂, whose ions really pair."], "caution": "Some of these results are doubtful; see the notes after them.", "values": {"sites": {"Li": {"Vzz_1e21_V_per_m2": 0.1, "asymmetry": 0.89, "isotope": "7Li", "quadrupole_coupling_size_MHz": 0.097, "highest_NQR_line_MHz": 0.054}, "V1": {"Vzz_1e21_V_per_m2": -2.07, "asymmetry": 0.87, "Vzz_axis": "at 87° to its shortest bond (to O)", "isotope": "51V", "quadrupole_coupling_size_MHz": 2.61, "highest_NQR_line_MHz": 0.514}, "V2": {"Vzz_1e21_V_per_m2": 4.08, "asymmetry": 0.52, "Vzz_axis": "at 70° to its shortest bond (to O)", "isotope": "51V", "quadrupole_coupling_size_MHz": 5.14, "highest_NQR_line_MHz": 1.07}, "V3": {"Vzz_1e21_V_per_m2": 7.01, "asymmetry": 0.07, "Vzz_axis": "towards a neighbouring O", "isotope": "51V", "quadrupole_coupling_size_MHz": 8.82, "highest_NQR_line_MHz": 1.89}, "V4": {"Vzz_1e21_V_per_m2": 3.16, "asymmetry": 0.82, "Vzz_axis": "at 47° to its shortest bond (to O)", "isotope": "51V", "quadrupole_coupling_size_MHz": 3.98, "highest_NQR_line_MHz": 0.791}, "O1": {"Vzz_1e21_V_per_m2": 4.97, "asymmetry": 0.36, "isotope": "17O", "quadrupole_coupling_size_MHz": 3.07, "highest_NQR_line_MHz": 0.901}, "O2": {"Vzz_1e21_V_per_m2": -2.64, "asymmetry": 0.87, "isotope": "17O", "quadrupole_coupling_size_MHz": 1.63, "highest_NQR_line_MHz": 0.441}, "O3": {"Vzz_1e21_V_per_m2": 2.31, "asymmetry": 0.78, "isotope": "17O", "quadrupole_coupling_size_MHz": 1.43, "highest_NQR_line_MHz": 0.392}, "O4": {"Vzz_1e21_V_per_m2": 2.73, "asymmetry": 0.94, "isotope": "17O", "quadrupole_coupling_size_MHz": 1.69, "highest_NQR_line_MHz": 0.451}, "O5": {"Vzz_1e21_V_per_m2": 0.9, "asymmetry": 0.34, "isotope": "17O", "quadrupole_coupling_size_MHz": 0.56, "highest_NQR_line_MHz": 0.164}, "O6": {"Vzz_1e21_V_per_m2": -4.29, "asymmetry": 0.85, "isotope": "17O", "quadrupole_coupling_size_MHz": 2.66, "highest_NQR_line_MHz": 0.721}, "O7": {"Vzz_1e21_V_per_m2": -4.26, "asymmetry": 0.69, "isotope": "17O", "quadrupole_coupling_size_MHz": 2.64, "highest_NQR_line_MHz": 0.734}, "O8": {"Vzz_1e21_V_per_m2": -0.85, "asymmetry": 0.34, "isotope": "17O", "quadrupole_coupling_size_MHz": 0.527, "highest_NQR_line_MHz": 0.155}, "O9": {"Vzz_1e21_V_per_m2": -4.33, "asymmetry": 0.69, "isotope": "17O", "quadrupole_coupling_size_MHz": 2.68, "highest_NQR_line_MHz": 0.747}, "O10": {"Vzz_1e21_V_per_m2": 0.46, "asymmetry": 0.51, "isotope": "17O", "quadrupole_coupling_size_MHz": 0.284, "highest_NQR_line_MHz": 0.081}}}, "structure": {"cell": {"a": 5.608, "b": 6.65, "c": 7.168, "alpha": 78.68, "beta": 54.94, "gamma": 73.75}, "sites": [["Li", "1a", 0, 0, 0], ["V", "1a", 0.3613, 0.2449, 0.4671], ["V", "1a", 0.5949, 0.6916, 0.584], ["V", "1a", 0.717, 0.1366, 0.682], ["V", "1a", 1.2488, 0.7918, 0.3688], ["O", "1a", 0.254, 0.5166, 0.4247], ["O", "1a", 0.245, 0.7586, 0.7783], ["O", "1a", 0.3274, 0.1839, 0.7245], ["O", "1a", 0.6096, 0.7613, 0.3252], ["O", "1a", 0.7148, 0.1753, 0.2849], ["O", "1a", 0.711, 0.4306, 0.6027], ["O", "1a", 0.8172, 0.8434, 0.5878], ["O", "1a", 0.6883, 0.1089, 0.9194], ["O", "1a", 1.1552, 0.0853, 0.458], ["O", "1a", 1.2808, 0.8384, 0.1311]], "relaxed_in": "r²SCAN+U (U = 1 eV on V)", "starting_structure": "a calculated one from the Materials Project"}, "ground_state": {"method": "r²SCAN+U", "program": "dft", "energy_above_hull_meV_per_atom": 50, "magnetic_order": "antiferromagnetic", "kind_of_order_is_decided_in_this_method": false}, "notes_on_the_results": {"notes": ["By Löwdin's projections, V2's d orbitals hold 3.24 electrons, and dxy + dx²−y² − (dxz + dyz)/2 − dz² is +0.13, with z along the axis of Vzz; V3's d orbitals hold 3.27 electrons, and dxy + dx²−y² − (dxz + dyz)/2 − dz² is +0.24, with z along the axis of Vzz; V4's d orbitals hold 3.19 electrons, and dxy + dx²−y² − (dxz + dyz)/2 − dz² is −0.01, with z along the axis of Vzz. These counts move charge from anions to cations, so they compare only between sites with like neighbours, and to about 0.03 electron. A positive imbalance makes Vzz more positive, but uneven p orbitals, which aren't counted, often outweigh it.", "Where the asymmetry is near 1, Vzz's sign and axis say little.", "The remaining notes are on the crystal's structure and ground state.", "The crystal's relaxation moved far from the starting structure.", "The magnetic order is undecided, since the lowest states are too close to rank with confidence.", "The gap depends on the order: in r²SCAN+U and on the same k-points, another state, with a net moment of 1.0 μB per formula unit, has a gap that is 0.11 eV narrower.", "The electrons with a U may settle in several states, and this is the lowest that a search found in this cell."]}, "run_times": {"this_property": ["r²SCAN+U single point with electric field gradients (30 atoms, 112 k-points, spin-polarised): 37 s on 16 vCPUs (AMD EPYC).", "r²SCAN+U single point (30 atoms, 112 k-points, spin-polarised): 2.1 min on 16 vCPUs (Intel Xeon).", "Together these used 44 vCPU-minutes."]}}